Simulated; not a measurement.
{"formula": "Ti2PdSi2", "space_group": "C2/m", "property": "Bader charges", "method": {"name": "r²SCAN, with Bader's analysis of the density", "program": "our DFT code", "known_error": "In our tests on over 100 crystals, our DFT code's and VASP's mean charges of an element differed by 0.01 e in the median, and by about 0.3 e at most, in perchlorates, where our DFT code's match a calculation with all the electrons."}, "notes": ["Sites are numbered by element in the order of the structure's list, and are given only where an element's atoms differ by 0.05 e or more.", "A Bader charge is not an oxidation state: in a salt it's usually smaller, and in an alloy it also counts how the atoms share the space.", "Our own script averages the atoms' charges, and gives any maximum of the density on a bond between two like atoms of a non-metal or metalloid to those atoms.", "Electrons between the atoms, as in an electride, count as an atom's unless the density has a maximum there."], "values": {"mean_charges_e": {"Ti": 1.34, "Pd": -1.24, "Si": -0.72}, "charges_of_unlike_sites_e": {"Ti1": 1.37, "Ti2": 1.31, "Si1": -0.25, "Si2": -1.19}, "mean_basin_volumes_Å3": {"Ti": 11.0, "Pd": 18.8, "Si": 17.1}}, "structure": {"cell": {"a": 9.923, "b": 3.798, "c": 9.044, "beta": 118.2}, "sites": [["Ti", "4i", 0.0155, 0, 0.1859], ["Ti", "4i", 0.1895, 0, 0.5966], ["Pd", "4i", 0.2856, 0, 0.1391], ["Si", "4i", 0.3698, 0, 0.9249], ["Si", "4i", 0.4678, 0, 0.6116]], "relaxed_in": "r²SCAN", "starting_structure": "a calculated one from the Alexandria database"}, "ground_state": {"method": "r²SCAN", "program": "our DFT code", "energy_above_hull_meV_per_atom": 76, "magnetic_order": "none"}, "notes_on_the_results": {"notes": ["The remaining notes are on the crystal's structure and ground state.", "Another structure of this formula, one from Alexandria in space group P4/mbm, lies 43 meV per atom below the crystal."]}, "run_times": {"this_property": ["Our DFT code, r²SCAN single point with Bader charges (10 atoms, 675 k-points): 22 s on 16 vCPUs (Intel Xeon)."]}}